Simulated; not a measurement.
{"formula": "MgScHf2N4", "space_group": "Imma", "property": "orbital make-up of the electronic states", "method": {"name": "r²SCAN, with Löwdin's projections of the states", "program": "our DFT code", "known_error": "In our tests on 61 crystals, our DFT code and VASP agreed within 0.05 eV on a centre and 1 point on a share nine times in ten, but another choice of orbitals often changes a share by 10 to 60% of itself, and typically moves a centre by 0.1 eV, or by 0.3 for an early metal's d and 0.7 for a metal's p."}, "notes": ["Our DFT code projects the states on free atoms' orbitals, made orthogonal by Löwdin's method, and our own script averages over energy, so counts and shares are approximate.", "A shell's centre is the mean energy of the middle 80% of its filled states, over all its element's atoms, and its marks are the means around their 10% and 90% points. Its count includes its share of the bonds, so a formally empty shell has one too.", "What a shell has below the lowest energy that is counted, as in the 2s bands of N, O and F, is left out, so its count can be short.", "Energies are from the Fermi level, and states are counted down to −12 eV. A shell may have gaps between its marks, so its centre is a mean and needn't be a level. Weight in a distant band can pull a mark far out, and the centre too.", "Densities of states are of both spins, and are converged to about 5%, except beside narrow peaks and in dips. Those at the Fermi level are averaged over about 0.1 eV, so beside a steep edge they take in its tail.", "The rest of the states lies in shells that aren't named, such as most elements' outer s, or in no orbital, as between the atoms. Most metals' empty p shells aren't projected on, so their neighbours' counts and shares take in part of that weight.", "The d shell of Sc is wide enough to take in part of the neighbours' states, so its weight in the filled states and at the Fermi level can be too high.", "These states are calculated without spin–orbit coupling, which would split Hf 5d."], "structure": {"cell": {"a": 6.344, "b": 6.357, "c": 8.979}, "sites": [["Mg", "4a", 0, 0, 0], ["Sc", "4c", 0.25, 0.25, 0.25], ["Hf", "4b", 0, 0, 0.5], ["Hf", "4d", 0.25, 0.25, 0.75], ["N", "8h", 0, 0.0037, 0.7477], ["N", "8i", 0.2439, 0.25, 0.5026]], "relaxed_in": "r²SCAN", "starting_structure": "a calculated one from the Alexandria database"}, "values": {"filled_shells": {"Sc 3d": {"electrons_per_atom": 1.5, "centre_eV": -4.2, "lower_mark_eV": -6.5, "upper_mark_eV": -0.6}, "Hf 5d": {"electrons_per_atom": 2.2, "centre_eV": -5.06, "lower_mark_eV": -7.0, "upper_mark_eV": -1.7}, "N 2p": {"electrons_per_atom": 4.3, "centre_eV": -4.77, "lower_mark_eV": -6.6, "upper_mark_eV": -3.2}}, "states_at_the_fermi_level_per_eV_per_atom": 0.14, "mean_states_per_eV_per_atom_in_ranges_from_the_fermi_level": {"−1.5 to 0 eV": 0.082, "−0.3 to 0 eV": 0.13, "0 to 0.3 eV": 0.17, "0 to 1.5 eV": 0.24}, "shares_at_the_fermi_level_percent": {"Hf 5d": 49, "Sc 3d": 27, "N 2p": 19, "the rest": 4}, "states_at_the_fermi_level_per_eV_per_atom_of_its_element": {"Sc 3d": 0.31, "Hf 5d": 0.28, "N 2p": 0.055}}, "ground_state": {"method": "r²SCAN", "program": "our DFT code", "energy_above_hull_meV_per_atom": 13, "magnetic_order": "none"}, "notes_on_the_results": {"notes": ["Within 1.5 eV of the Fermi level the density of states, per eV and atom and averaged over about 0.1 eV, is highest (0.32) at +1.30 eV. Within 1.5 eV of the Fermi level it is lowest (0.016) at the lower end of that range."]}, "run_times": {"this_property": ["Our DFT code, r²SCAN single point with density of states (16 atoms, 8×8×8 k-mesh, 15×15×15 k-mesh for the density of states): 72 s on 16 vCPUs (Intel Xeon)."]}}